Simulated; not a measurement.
{"formula": "La5As4P", "space_group": "Immm", "property": "relaxed structure and formation energy", "method": {"name": "r²SCAN+rVV10", "program": "dft"}, "notes": ["A learned potential took the relaxation's first steps, and DFT finished it. No distortion of lower symmetry was looked for, except any that an order of spins or orbitals brings, so the crystal may be unstable against one.", "The hull is built from a list of measured and predicted phases of these elements, in the same method. Most of those were relaxed by a learned potential and then loosely by DFT, which in a few left the potential's cell as it was.", "A label such as La1 counts that element's sites, in the structure's order.", "The formation energy is relative to double hcp La, grey As and black P (measured enthalpies usually start from red P or else from white P, which lies higher).", "Our list of phases has no other structure of this formula, so none was compared."], "caution": "Some of these results are doubtful; see the notes after them.", "structure": {"cell": {"a": 4.349, "b": 6.152, "c": 21.747}, "sites": [["La", "2a", 0, 0, 0], ["La", "4i", 0, 0, 0.2003], ["La", "4i", 0, 0, 0.4023], ["As", "4j", 0.5, 0, 0.0998], ["As", "4j", 0.5, 0, 0.3009], ["P", "2d", 0.5, 0, 0.5]], "relaxed_in": "r²SCAN+rVV10", "before_relaxation": {"source": "a calculated one from the Alexandria database", "space_group": "Immm", "cell": {"a": 4.361, "b": 6.165, "c": 21.792}, "sites": [["La", "2a", 0, 0, 0], ["La", "4i", 0, 0, 0.2004], ["La", "4i", 0, 0, 0.4026], ["As", "4j", 0.5, 0, 0.0998], ["As", "4j", 0.5, 0, 0.301], ["P", "2d", 0.5, 0, 0.5]]}}, "values": {"formation_energy_eV_per_atom": -1.829, "energy_above_hull_meV_per_atom": 2, "cohesive_energy_eV_per_atom": 5.52, "band_gap_eV": 0.0, "states_at_fermi_level_per_eV_per_atom": 0.02, "unenhanced_sommerfeld_coefficient_mJ_per_K2_per_mol_of_atoms": 0.05, "density_g_per_cm3": 5.85, "volume_Å3_per_atom": 29.09, "magnetic_order": "none", "dimensions_of_bonding": 3, "is_polar": false, "nearest_neighbours_Å": {"La–P": 3.04, "La–As": 3.07}, "neighbours": {"La1": "4 As at 3.07 Å and 2 P at 3.08 Å [LaAs₄P₂ octahedron]", "La2": "6 As at 3.08 Å [LaAs₆ octahedron]", "La3": "2 P at 3.04 Å and 4 As (2 at 3.08 and 2 at 3.10 Å) [LaP₂As₄ octahedron]", "As1": "6 La (2 at 3.07 and 4 at 3.08 Å)", "As2": "6 La (4 at 3.08 and 2 at 3.10 Å)", "P": "6 La (4 at 3.04 and 2 at 3.08 Å)"}, "lowest_mixture_of_other_formulas": [{"formula": "LaAs", "space_group": "Fm-3m", "share_of_atoms": 0.8, "formation_energy_eV_per_atom": -1.834, "structure_is_from": "the Materials Project"}, {"formula": "LaP", "space_group": "Fm-3m", "share_of_atoms": 0.2, "formation_energy_eV_per_atom": -1.819, "structure_is_from": "the Materials Project"}], "energy_above_that_mixture_meV_per_atom": 2}, "notes_on_the_results": {"notes": ["The states at the Fermi level are averaged over about 0.1 eV. Its bands overlap so little that this average may be what gives it most of them, so they and the Sommerfeld coefficient are only rough.", "Through their 4 As and 2 P, La1 and La3 each share edges with 12 La, and corners with 6 La (La–P/As–La 178 to 180°). Through its 6 As, La2 shares edges with 12 La, and corners with 6 La (La–As–La 179 to 180°).", "The relaxed crystal is itself among the listed phases, one from Alexandria.", "No lower state came from starting with parallel spins.", "Any gap is under 0.05 eV, as the valence and conduction bands touch or nearly do. They are at most 0.02 eV apart.", "Its bands, in r²SCAN+rVV10, touch or overlap only slightly, and that functional can close a real gap."], "on_the_method": {"known_error": "On compounds with a large volume per atom in our tests, it missed measured formation enthalpies by 0.06 eV per atom and volumes by 1.7% on average. Its competing phases and elements may have used any of our builds. Put on one zero, their energies agreed within 0.13 meV per atom in nine of ten, but about one magnetic run in fifty ended in another state."}}, "run_times": {"relaxation_and_ground_state": ["The learned potential PET-MAD, first guess at the structure, which DFT may not use (10 atoms): 9 s on 4 vCPUs (AMD EPYC).", "r²SCAN+rVV10 single point, 2 runs (10 atoms): 15 s (120 k-points, light settings) and 16 s (36 k-points, spin-polarised) on 4 vCPUs (AMD EPYC).", "r²SCAN+rVV10 single point, 3 runs (10 atoms): from 9 s (120 k-points, spin-polarised, light settings) to 10 s (336 k-points) on 16 vCPUs (AMD EPYC), summing to 29 s.", "r²SCAN+rVV10 relaxation (10 atoms, 200 k-points, 4 steps): 13 s on 16 vCPUs (AMD EPYC).", "r²SCAN+rVV10 single point with band energies, 2 runs (10 atoms, 160 k-points): 19 s (bands at 156 k-points) and 30 s (bands at 420 k-points) on 16 vCPUs (AMD EPYC).", "r²SCAN+rVV10 single point with band energies (10 atoms, 160 k-points, bands at 13 k-points): 23 s on 4 vCPUs (AMD EPYC).", "Together these used 28 vCPU-minutes."]}}